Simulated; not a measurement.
{"formula": "Rh2FeSn", "space_group": "I4/mmm", "property": "relaxed structure and ground state", "method": {"name": "PBE", "program": "dft", "in_general": "The crystal is relaxed with density functional theory in a plane-wave PAW code, using PBE, a GGA functional, with spin. DFT starts from a learned potential's guess (PET-MAD or PET-OMat) where that lies near the starting structure, and from the starting structure too where the guess goes far. A few collinear magnetic orders are tried wherever a moment survives, and the relaxation keeps the starting symmetry unless such an order lowers it. All this is at 0 K, for perfectly ordered crystals, without zero-point energy, spin–orbit coupling, a Hubbard U or long-range dispersion forces."}, "structure": {"cell": {"a": 4.148, "c": 7.085}, "sites": [["Rh", "4d", 0, 0.5, 0.25], ["Fe", "2a", 0, 0, 0], ["Sn", "2b", 0, 0, 0.5]], "relaxed_in": "PBE", "starting_structure": "a calculated one from the Materials Project", "before_relaxation": {"space_group": "I4/mmm", "cell": {"a": 4.131, "c": 7.022}, "sites": [["Rh", "4d", 0, 0.5, 0.25], ["Fe", "2a", 0, 0, 0], ["Sn", "2b", 0, 0, 0.5]]}}, "values": {"volume_Å3_per_atom": 15.24, "density_g_per_cm3": 10.36, "formation_energy_eV_per_atom": -0.282, "band_gap_eV": 0.0, "magnetic_order": "ferromagnetic", "net_spin_moment_μB_per_formula_unit": 3.92, "largest_atomic_spin_moment_μB": 3.16}, "notes_on_the_results": {"notes": ["Relaxed Rh₂FeSn: space group I4/mmm, 4 atoms in the primitive cell, 15.24 Å³ per atom, 10.36 g/cm³", "Neighbours: Rh has 4 Fe at 2.73 Å, 4 Sn at 2.73 Å and 4 Rh at 2.93 Å [cuboctahedron]. Fe has 8 Rh at 2.73 Å and 4 Sn at 2.93 Å [cuboctahedron]. Sn has 8 Rh at 2.73 Å and 4 Fe at 2.93 Å [cuboctahedron].", "Formation energy: −0.282 eV per atom, from fcc Rh (space group Fm-3m), ferromagnetic bcc Fe (space group Im-3m) and grey Sn (space group Fd-3m).", "Magnetism: ferromagnetic, with a net moment of 3.92 μB per formula unit (μ₀M = 0.750 T). The moments within atomic spheres, whose radii are about 0.4 of each atom's shortest bond and so grow with it, are Rh 0.40, Fe 3.16 μB.", "This is the lowest state found from ten collinear starts. On the structure relaxed from parallel spins, rougher runs with fewer k-points give the states these energies in meV per Fe, by the share of Fe–Fe pairs that are opposed: parallel, 0; none at 4.15 Å, half at 4.60 Å and all at 7.08 Å, +47; half at 4.15 Å, 1/4 at 4.60 Å and none at 7.08 Å, +54; all at 4.15 Å, half at 4.60 Å and all at 7.08 Å, +62. With each relaxed and with the full k-points, the best other state of short period (all at 4.15 Å, half at 4.60 Å and none at 7.08 Å) lies 82 meV per Fe higher. An order that turns over less often, as with two layers up and two down, or unevenly, as with one spin in four, lies closer to parallel spins, at +47 meV per Fe in the rougher runs, but isn't counted as the best other state. At least one more order whose period is longer than the shortest in its direction lies closer too, and isn't counted either. The list leaves out further states, from +85 up.", "Band gap (PBE): none, so it is a metal. The density of states at the Fermi level, averaged over about 0.1 eV, is 0.58 per eV per atom. Its spin polarisation is 49%, in favour of the minority spin."]}, "run_times": {"this_calculation": ["PBE single point, 13 runs: from 4 s (4 atoms, 600 k-points, light settings) to 96 s (8 atoms, 810 k-points, spin-polarised) on 4 vCPUs, summing to 5.0 min.", "PBE relaxation (4 atoms, 600 k-points, spin-polarised, 6 steps): 15 s on 4 vCPUs (Intel Xeon).", "PBE relaxation, 2 runs (spin-polarised, 5 steps): 11 s (8 atoms, 320 k-points) and 20 s (4 atoms, 3,456 k-points) on 16 vCPUs (AMD EPYC).", "PBE single point (4 atoms, 600 k-points, spin-polarised, light settings): 11 s on 4 vCPUs (AMD EPYC).", "PBE single point with band energies (4 atoms, 3,456 k-points, bands at 301 k-points, spin-polarised): 17 s on 4 vCPUs (AMD EPYC).", "Together these used 31 vCPU-minutes."]}}